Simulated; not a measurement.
{"formula": "Ti4MnRu3", "space_group": "P4/mmm", "property": "Bader charges", "method": {"name": "r²SCAN, with Bader's analysis of the density", "program": "our DFT code", "known_error": "In our tests on over 100 crystals, our DFT code's and VASP's mean charges of an element differed by 0.01 e in the median, and by about 0.3 e at most, in perchlorates, where our DFT code's match a calculation with all the electrons."}, "notes": ["Sites are numbered by element in the order of the structure's list, and are given only where an element's atoms differ by 0.05 e or more.", "A Bader charge is not an oxidation state: in a salt it's usually smaller, and in an alloy it also counts how the atoms share the space.", "Our own script averages the atoms' charges, and gives any maximum of the density on a bond between two like atoms of a non-metal or metalloid to those atoms.", "Electrons between the atoms, as in an electride, count as an atom's unless the density has a maximum there.", "The remaining notes are on the crystal's structure and ground state.", "r²SCAN can give a metal moments that are too large, or that the real one lacks, and can choose the wrong order."], "caution": "The crystal's structure or ground state is in some doubt; see the notes after the results.", "structure": {"cell": {"a": 3.058, "c": 12.287}, "sites": [["Ti", "2g", 0, 0, 0.1259], ["Ti", "2g", 0, 0, 0.3748], ["Mn", "1c", 0.5, 0.5, 0], ["Ru", "1d", 0.5, 0.5, 0.5], ["Ru", "2h", 0.5, 0.5, 0.2503]], "relaxed_in": "r²SCAN", "starting_structure": "a calculated one from the Alexandria database"}, "values": {"mean_charges_e": {"Ti": 1.34, "Mn": -0.91, "Ru": -1.49}, "charges_of_unlike_sites_e": {"Ti1": 1.25, "Ti2": 1.44, "Ru1": -1.45, "Ru2": -1.51}, "mean_basin_volumes_Å3": {"Ti": 9.6, "Mn": 17.0, "Ru": 19.9}}, "ground_state": {"method": "r²SCAN", "program": "our DFT code", "energy_above_hull_meV_per_atom": 5, "magnetic_order": "ferrimagnetic", "kind_of_order_is_decided_in_this_method": false}, "notes_on_the_results": {"notes": ["The remaining notes are on the crystal's structure and ground state.", "The magnetic order is undecided, since the lowest states are too close to rank with confidence."]}, "run_times": {"this_property": ["Our DFT code, r²SCAN single point with Bader charges (8 atoms, 768 k-points, spin-polarised): 2.1 min on 4 vCPUs (AMD EPYC)."]}}